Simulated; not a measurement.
{"formula": "GdY2Mg3ZnGa2", "space_group": "Amm2", "property": "electric field gradients and quadrupole couplings", "method": {"name": "r²SCAN", "program": "dft", "known_error": "In our tests on 74 crystals, none a known magnet or with a U, 83 quadrupole couplings lay typically 10% from the measured ones, but small ones can be far off, and in four salts with nearly degenerate d orbitals Fe's Mössbauer splittings were mostly 1.6 to 3 times too large."}, "notes": ["The gradients are for atoms at rest. Vzz is the tensor's principal value of largest size. A coupling is the size of eQVzz/h, for the isotope's tabulated quadrupole moment Q (Stone, IAEA, INDC(NDS)-0833, 2021). A site's number counts its element's sites in the structure's order.", "Spin–orbit coupling is left out, which can move the gradients at and beside Gd. In our tests it moved some heavy elements' by next to nothing, and Bi's in Bi₂Se₃ by over half.", "The gradient at Gd is less sure than the known error says: in our tests on three metals, Gd's was 0.4 to 1.6 times the measured one.", "The gradients are those of the magnetic state, whose order, uneven filling of the orbitals or slight distortion can give a site a gradient or an asymmetry that the structure's symmetry forbids. Where it makes a site's atoms differ, the largest is given. An NQR line leaves out the hyperfine field of that order, which would split it.", "The remaining notes are on the crystal's structure and ground state.", "r²SCAN can choose the wrong magnetic order in a metal."], "caution": "Some of these results are doubtful; see the notes after them.", "structure": {"cell": {"a": 4.387, "b": 12.705, "c": 7.301}, "sites": [["Gd", "2a", 0, 0, 0], ["Y", "4d", 0, 0.2109, 0.3672], ["Mg", "2b", 0.5, 0, 0.3347], ["Mg", "4e", 0.5, 0.1214, 0.6992], ["Zn", "2a", 0, 0, 0.576], ["Ga", "4e", 0.5, 0.1674, 0.0784]], "relaxed_in": "r²SCAN", "starting_structure": "a calculated one from the Open Quantum Materials Database"}, "values": {"sites": {"Gd": {"Vzz_1e21_V_per_m2": 11.2, "asymmetry": 0.97, "isotope": "155Gd", "quadrupole_coupling_size_MHz": 343, "highest_NQR_line_MHz": 197}, "Y": {"Vzz_1e21_V_per_m2": -5.64, "asymmetry": 0.94}, "Mg1": {"Vzz_1e21_V_per_m2": -0.16, "asymmetry": 0.02, "isotope": "25Mg", "quadrupole_coupling_size_MHz": 0.774, "highest_NQR_line_MHz": 0.232}, "Mg2": {"Vzz_1e21_V_per_m2": -0.11, "asymmetry": 0.82, "isotope": "25Mg", "quadrupole_coupling_size_MHz": 0.508, "highest_NQR_line_MHz": 0.138}, "Zn": {"Vzz_1e21_V_per_m2": -0.28, "asymmetry": 0.32, "isotope": "67Zn", "quadrupole_coupling_size_MHz": 0.828, "highest_NQR_line_MHz": 0.244}, "Ga": {"Vzz_1e21_V_per_m2": -4.39, "asymmetry": 0.09, "Vzz_axis": "along a", "isotope": "69Ga", "quadrupole_coupling_size_MHz": 18.2, "highest_NQR_line_MHz": 9.1}}}, "ground_state": {"method": "r²SCAN", "program": "dft", "energy_above_hull_meV_per_atom": 0, "magnetic_order": "antiferromagnetic"}, "notes_on_the_results": {"notes": ["By Löwdin's projections, Ga's p orbital along the axis of Vzz holds 1.04 electrons, and the two across it 1.04 each on average. These counts move charge from anions to cations, so they compare only between sites with like neighbours, and to about 0.03 electron. In our tests an imbalance of under 0.2 electron followed the gradient poorly.", "At Gd, Y, Mg1, Mg2 and Zn, a coarser mesh of k-points may change the gradient by up to a quarter, or by 0.04 × 10²¹ V/m² where it is small.", "Where the asymmetry is near 1, Vzz's sign and axis say little."]}, "run_times": {"this_property": ["r²SCAN single point with electric field gradients, 2 runs (18 atoms, spin-polarised): 4.2 min (224 k-points) and 4.7 min (480 k-points) on 16 vCPUs (Intel Xeon).", "r²SCAN single point (18 atoms, 240 k-points, spin-polarised): 5.9 min on 16 vCPUs (Intel Xeon).", "Together these used 3.9 vCPU-hours."]}}